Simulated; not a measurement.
{"fragment": "SiI3", "formula": "SiI3", "face": "Ti₅Si₃(0001)", "about": "Part of a network of reactions for the thermal atomic layer deposition of Ti5Si3 on itself. The slab was cut from the crystal at rev-vdW-DF2's lattice (a = 7.444, c = 5.105 Å), and is 7.7 Å thick, with its lowest 53% of atoms held and Si and Ti outermost. In rev-vdW-DF2 it had the lowest surface energy of 13 endings of 3 low-index faces that aren't polar, each in its smallest cell, at chemical potentials midway between those of the film's equilibria with its two neighbouring solids. It's a magnet in rev-vdW-DF2, with up to 0.3 μB on an atom, and the learned potentials that proposed its structures take no spin. In rev-vdW-DF2's tests of this slab with Cl, CO and an adatom, a finer k-mesh than the energies' moved an energy of adsorption by up to 0.005 eV (0.2%), and more held layers by 0.08 eV (3.8%), where the percentages are of those energies' mean size. The moments lie in the slab's held underside, and the calculated crystal has none. They vary by a few μB a cell with the method and the k-mesh, at little cost in energy. r²SCAN+rVV10 would make the clean slab a stronger magnet, and 10 meV an atom lower than without spin, but that state isn't used.", "method": "Plane-wave PAW DFT. rev-vdW-DF2 made the structures and vibrations, from starts that learned potentials proposed, and r²SCAN+rVV10, optB88-vdW and RPBE are single points on those structures. optB88-vdW is close kin to rev-vdW-DF2, so their agreement shows little, and RPBE has no dispersion, so it binds large fragments too weakly. A star marks what is adsorbed. Each fragment is alone in its cell on a clean face, where a film that grows is crowded and rough. Energies are electronic, with no zero-point energy unless they say so. The slab is Ti54Si36, with its lowest 48 atoms held, in a cell of 1.44 nm² by 25 Å, with a dipole correction. Its k-mesh is 2×2 shifted for structures and 3×3 shifted for energies, which are extrapolated from a Gaussian smearing of 0.2 eV. Each energy had a search for lower electronic states. rev-vdW-DF2's also tested for a magnet, and the other methods have spin only where it found one. Free molecules and solids were relaxed in rev-vdW-DF2 too, in cells and meshes of their own, and each method has one cutoff for them and the slab. Atoms count as bonded within 1.22 times the sum of their covalent radii plus 0.1 Å, and hollows of different stacking aren't told apart. Wavenumbers are with the slab held still, so by the reduced mass the stretch of a bond to one of its atoms is too low, by up to about half where that atom is much the lighter.", "search": "The learned potential PET-MAD relaxed 112 starts, which were made by docking it at random sites. It then tried 64 changes to the lowest. Another learned potential relaxed 144 more starts. DFT relaxed 2 of the proposed structures.", "known_errors": ["Against 9 binding energies of H, O and small molecules on Ru, Rh and Ir, derived from measurements, the mean absolute error was 0.33 eV (29% of the mean size) in rev-vdW-DF2, 0.49 (43%) in r²SCAN+rVV10, 0.33 (29%) in optB88-vdW and 0.29 (25%) in RPBE. In rev-vdW-DF2, all of them were too strong. RPBE's error is mostly that of NH₃ and two alkanes, which it binds too weakly or not at all. In rev-vdW-DF2, 7 differences between them of over 0.2 eV (0.61 on average) were 25% off, and 100% had the right sign. So rev-vdW-DF2 missed our pass mark (0.2 eV and 25%, with differences under 50% off and 85% right in sign). Trends between faces are barely tested. No measured case had a halogen, a precursor or a large ligand, or was on Mo or a compound.", "A random 75 early fragments were searched again, about three times as hard and from another seed. In rev-vdW-DF2 that found a state over 0.1 eV lower (3% of a mean formation energy) in 6 of them, by at most 0.8 eV. The larger ones among them had had about 50 to 65 starts on PET-MAD, where later ones have 112."], "first_starts_that_became_something_else_on_PET-MAD": {"3 I* + Si*": 46, "SiI2* + I*": 28, "SiI* + 2 I*": 3}, "formation_energy_eV": {"reaction": "3 HI(g) + SiH4(g) → SiI3* + 3.5 H2(g)", "rev-vdW-DF2": -5.54, "r²SCAN+rVV10": -5.65, "optB88-vdW": -5.51, "RPBE": -3.83, "range": "1.82 eV, 35% of their mean size (0.14 eV without RPBE)", "signs": "agree"}, "in_rev-vdW-DF2": {"bonded": "I to 1 Ti (×3); Si to 3 Ti", "bonds_to_the_slab_Å": {"I1–Ti(s)": [2.93], "Si2–Ti(s)": [2.6, 2.6, 2.6], "I3–Ti(s)": [2.93], "I4–Ti(s)": [2.94]}, "own_bonds_Å": {"I1–Si2": 2.59, "Si2–I3": 2.59, "Si2–I4": 2.59}, "bader_charge_e": -0.9, "bader_charges_e": {"I1": -0.4, "Si2": 0.29, "I3": -0.4, "I4": -0.4}, "work_function_eV": {"clean": 4.54, "with_it": 4.51}, "d_band_centre_of_the_bonded_atoms_when_clean_eV": 0.95, "moment_of_the_cell_μB": {"clean": 2.07, "with_it": 0.52}, "largest_move_of_a_slab_atom_Å": 0.13, "wavenumbers_cm-1": "37 41 41 65 65 77 90 90 108 277 297 298", "structure_Å": "I1 0.00 0.00 2.82; Si2 0.00 2.33 1.68; I3 -2.01 3.49 2.82; I4 2.01 3.49 2.82; Ti(s) 0.00 0.42 -0.08; Ti(s) -1.65 3.28 -0.08; Ti(s) 1.65 3.28 -0.08"}, "doubts": ["Some of these results are doubtful; see the notes after them."], "notes_on_the_results": {"doubts": ["It has no spin in r²SCAN+rVV10, which would make the slab a stronger magnet. Its energy includes rev-vdW-DF2's change with spin less the clean slab's, of -0.01 eV.", "It had the program's warning on its electronic state: unconfirmed state.", "In DFT 1 of its 2 starts didn't stay whole, and the lowest of those became 3 I* + Si*, so this minimum may be a high and short-lived one, whose energy is no guide to how strongly the face binds it."]}, "run_times": ["a search for a fragment's poses with the learned potential PET-MAD (94 atoms): 1,140 s on 16 vCPUs (Intel Xeon).", "relaxations with a learned potential, and not DFT (94 atoms): 19 s on one shared H100.", "rev-vdW-DF2 relaxation of a slab, 3 runs (90 to 94 atoms): 360 to 1,598 s each on 16 vCPUs (AMD EPYC, Intel Xeon).", "rev-vdW-DF2 single point on a slab, with a search for lower electronic states, 5 runs (90 to 94 atoms): 38 to 9,352 s each on 16 vCPUs (AMD EPYC, Intel Xeon).", "r²SCAN+rVV10 single point on a slab, with a search for lower electronic states, 2 runs (90 to 94 atoms): 334 to 389 s each on 16 vCPUs (Intel Xeon).", "optB88-vdW single point on a slab, with a search for lower electronic states, 2 runs (90 to 94 atoms): 889 to 6,064 s each on 16 vCPUs (AMD EPYC, Intel Xeon).", "RPBE single point on a slab, with a search for lower electronic states, 2 runs (90 to 94 atoms): 1,175 to 2,520 s each on 16 vCPUs (AMD EPYC, Intel Xeon).", "rev-vdW-DF2 force constants of an adsorbate by finite differences in the DFT code (94 atoms): 868 s on 16 vCPUs (AMD EPYC)."]}